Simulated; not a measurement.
{"formula": "AgGeTeO6", "space_group": "C2/c", "property": "Bader charges", "method": {"name": "r²SCAN, with Bader's analysis of the density", "program": "our DFT code", "known_error": "In our tests on over 100 crystals, our DFT code's and VASP's mean charges of an element differed by 0.01 e in the median, and by about 0.3 e at most, in perchlorates, where our DFT code's match a calculation with all the electrons."}, "notes": ["A Bader charge is not an oxidation state: in a salt it's usually smaller, and in an alloy it also counts how the atoms share the space.", "Our own script averages the atoms' charges, and gives any maximum of the density on a bond between two like atoms of a non-metal or metalloid to those atoms.", "The values leave out spin–orbit coupling.", "The remaining notes are on the crystal's structure and ground state.", "r²SCAN can choose the wrong magnetic order, or give one to a crystal that really has none."], "caution": "The crystal's structure or ground state is in some doubt; see the notes after the results.", "structure": {"cell": {"a": 5.027, "b": 8.854, "c": 9.692, "beta": 93.04}, "sites": [["Ag", "4a", 0, 0, 0], ["Ge", "4e", 0, 0.3635, 0.25], ["Te", "4e", 0, 0.6972, 0.25], ["O", "8f", 0.1408, 0.4734, 0.8577], ["O", "8f", 0.1939, 0.2201, 0.3556], ["O", "8f", 0.1968, 0.154, 0.8622]], "relaxed_in": "r²SCAN", "starting_structure": "a calculated one from the Alexandria database"}, "values": {"mean_charges_e": {"Ag": 1.16, "Ge": 2.54, "Te": 3.41, "O": -1.18}, "mean_basin_volumes_Å3": {"Ag": 15.6, "Ge": 6.1, "Te": 8.6, "O": 12.9}}, "ground_state": {"method": "r²SCAN", "program": "our DFT code", "energy_above_hull_meV_per_atom": 7, "magnetic_order": "antiferromagnetic", "kind_of_order_is_decided_in_this_method": false}, "notes_on_the_results": {"notes": ["The remaining notes are on the crystal's structure and ground state.", "The crystal's relaxation began in space group P-31c with 18 atoms in the primitive cell, and didn't keep that symmetry.", "The magnetic order is undecided, since the states that were compared may fill their orbitals differently.", "Against the structure on which the magnetic orders were first compared, the lowest one's relaxation strains the crystal by up to 2.9% and shifts atoms by up to 0.30 Å.", "Without a U, the gap in r²SCAN of a compound with moments on an open d shell can be several times too narrow."]}, "run_times": {"this_property": ["Our DFT code, r²SCAN single point with Bader charges (36 atoms, 300 k-points, spin-polarised): 1.7 min on 16 vCPUs (AMD EPYC)."]}}